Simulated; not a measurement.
{"formula": "Cs2Sb", "space_group": "Pnma", "property": "the gap and the moments in a hybrid functional", "method": {"name": "a hybrid functional, starting from the crystal as relaxed in r²SCAN+rVV10", "program": "dft", "settings": {"hybrid": "r2SCAN0"}, "run_in": "r²SCAN0", "as_run": ["The DFT code calculated the crystal as relaxed in r²SCAN+rVV10, with no atom moved, in r²SCAN0, which has 25% exact exchange at every range, with the rest of exchange and correlation from r²SCAN."], "in_general": "Bands and any moments are made self-consistent in the hybrid from the ground state's magnetic order, with atoms held and without spin–orbit coupling. The less a crystal screens, the more exact exchange it needs. In our tests against 125 nonmagnetic solids' measured gaps, HSE06 was mostly nearer where PBE0 gave under 5 eV, which averaged 0.5 too wide. PBE0 was nearer above. Beyond 6.5 eV both fell short. The DFT code gives the levels and the moments, and our own scripts find the band edges among them."}, "notes": ["The DFT code calculated the crystal as relaxed in r²SCAN+rVV10, with no atom moved, in r²SCAN0, which has 25% exact exchange at every range, with the rest of exchange and correlation from r²SCAN."], "values": {"band_gap_by_r²SCAN0_in_eV": 1.65}, "structure": {"cell": {"a": 16.051, "b": 6.346, "c": 11.129}, "sites": [["Cs", "4c", 0.0048, 0.25, 0.1727], ["Cs", "4c", 0.207, 0.25, 0.9123], ["Cs", "4c", 0.255, 0.25, 0.245], ["Cs", "4c", 0.4416, 0.25, 0.918], ["Sb", "4c", 0.1665, 0.25, 0.569], ["Sb", "4c", 0.347, 0.25, 0.5959]], "relaxed_in": "r²SCAN+rVV10", "starting_structure": "a measured one from the Crystallography Open Database"}, "notes_on_the_results": {"notes": ["Band gap (r²SCAN0): 1.65 eV, indirect, from a point near k = (0.37, 0.26, 0) to Γ. At their nearest, the two edges' k-points lie 0.30 Å⁻¹ apart. The least direct gap is 1.77 eV, at Γ. r²SCAN+rVV10's own gap is 0.59 eV, and its least direct gap is 0.70 eV. Here k is in the reciprocal axes of the conventional cell."]}, "run_times": {"this_calculation": ["r²SCAN0 single point (24 atoms, 4 k-points): 13 s on 32 vCPUs (AMD EPYC).", "r²SCAN0 single point with band energies (24 atoms, 4 k-points, bands at 7 k-points): 41 s on 32 vCPUs (AMD EPYC).", "Together these used 29 vCPU-minutes."]}}